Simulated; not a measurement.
{"formula": "LiZn2InTe4", "space_group": "I-42m", "property": "effective masses", "method": {"name": "r²SCAN+rVV10 without spin–orbit coupling or phonons, as the bare bands' conductivity masses, averaged over each edge's carriers at 300 K", "program": "The DFT code and BoltzTraP2 26.3.1", "known_error": "In our tests against HSE06 with spin–orbit coupling, r²SCAN's mean masses were 8% off for the electrons of 12 semiconductors and 13% off for the holes of nine, which were mostly too light."}, "notes": ["A carrier's mass is the harmonic mean over directions.", "The distance to the next band is the least at one k-point, among the states within 0.1 eV of the edge.", "Spin–orbit coupling on its heavy atoms can change the masses markedly.", "Spin–orbit coupling splits a degenerate valence top, and can make the holes' density-of-states mass lighter.", "The remaining notes are on the crystal's structure and ground state.", "The gap in r²SCAN+rVV10 is typically 20 to 30% too narrow, by our tests.", "With spin–orbit coupling a gap in r²SCAN+rVV10 is usually too narrow, so it needn't be nearer the real one than the gap without."], "structure": {"cell": {"a": 6.21, "c": 12.496}, "sites": [["Li", "2a", 0, 0, 0], ["Zn", "4d", 0, 0.5, 0.25], ["In", "2b", 0, 0, 0.5], ["Te", "8i", 0.2426, 0.2426, 0.1314]], "relaxed_in": "r²SCAN+rVV10", "starting_structure": "a calculated one from the Alexandria database"}, "values": {"electron_mass_mₑ": 0.18, "electron_masses_by_direction_mₑ": {"in the ab plane": 0.17, "along c": 0.2}, "electron_density_of_states_mass_mₑ": 0.17, "effective_density_of_conduction_states_at_300_K_per_cm3": 1.8e+18, "conduction_bottom_at": "Γ", "distance_to_the_next_conduction_band_eV": 0.61, "hole_mass_mₑ": 0.6, "hole_masses_by_direction_mₑ": {"in the ab plane": 0.59, "along c": 0.61}, "hole_density_of_states_mass_mₑ": 1.7, "effective_density_of_valence_states_at_300_K_per_cm3": 5.6e+19, "valence_top_at": "Γ", "distance_to_the_next_valence_band_eV": 0.0}, "ground_state": {"method": "r²SCAN+rVV10", "program": "dft", "energy_above_hull_meV_per_atom": 8, "magnetic_order": "none"}, "notes_on_the_results": {"notes": ["Two bands meet at the valence top, to within 5 meV."]}, "run_times": {"this_property": ["r²SCAN+rVV10 single point with band energies, 2 runs (8 atoms, 36 k-points): 4 s (bands at 1 k-point) and 7 s (bands at 30 k-points) on 4 vCPUs (AMD EPYC).", "r²SCAN+rVV10 single point with band energies, 5 runs (8 atoms, 36 k-points): from 9 s (bands at 144 k-points) to 18 s (bands at 320 k-points) on 16 vCPUs (Intel Xeon), summing to 71 s.", "BoltzTraP2, band interpolation and Boltzmann transport (8 atoms, 5 bands, 639 irreducible k-points): 13 s on 4 vCPUs (AMD EPYC).", "Together these used 21 vCPU-minutes."]}}